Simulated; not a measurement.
{"material": "amorphous Nb₁O₁.₈₂N₀.₄₅ on GaN", "family": "amorphous insulators on GaN and silicon carbide", "design": {"channel": "GaN", "host": "Nb", "guest": null, "share": 0.2, "nitrogen": 0.2}, "what": "one periodic stack of amorphous Nb₁O₁.₈₂N₀.₄₅ and GaN(0001), with two interfaces", "formula": "Ga120Nb33H18N137O66", "method": "Quenched from the melt with the learned potential PET-MAD, and partly relaxed in r²SCAN with the channel's inner planes held. The barriers use this stack's line-up, HSE06 edges for the channel, and dielectric-dependent PBE0 edges for the vibrating glass. The channel is two mirrored halves, whose backs are capped with hydrogen and face each other across a gap.", "check_against_measurements": {"summary": "Barriers for holes were compared with 18 photoemission values from three groups, mostly of simple oxides on GaN. A change of insulator within one group's values was 0.63 eV off, against 1.03 eV for predicting no change, but among the metal oxides alone it was hardly better than predicting no change. Barriers for electrons failed the same check (1.6 eV off, no better than no change), and oxynitrides, the interface's own dipole and the other properties are unchecked.", "properties": {"barrier for holes": {"bar": "missed, with an error in a change of 0.63 eV, where 0.5 was allowed and predicting no change gives 1.03", "least_change_taken_as_resolved": "0.65 eV"}}, "failed": {"barrier for electrons": "an error in a change of 1.63 eV, against a bar of 0.50 and 1.60 for predicting no change"}}, "known_limit": "Against 12 measured cases on GaN and SiC, ten of this method's conduction edges were within about 0.8 eV, as often high as low. MgO's was about 3 eV too low, and that of an oxide of Al and Ti 1.5 eV too high. So a change in the barrier for electrons between insulators was no better than predicting none.", "caveats": ["By our own rule, a cell is partly crystallised if its cations' strongest Bragg peak is over half a perfect crystal's. Glassy ones have 0.15 to 0.4 of it, and some lie between.", "The hybrid's gaps of these glasses can miss those of real films by about 2 eV either way. Silica's is 9.9 eV against a measured 8.9 (Afanas'ev and Stesmans, 2000), and MgO's barriers on GaN are 2.3 eV for holes and 0.1 for electrons, against a measured 1.2 and 2.8 (Supardan and colleagues, 2019)."], "quench_ps": 13.8, "partly_crystallised": false, "strongest_bragg_peak_of_the_cations": 0.25, "barriers_ev": {"electrons": 0.223, "holes": 0.364}, "r2scan_gap_at_one_k_point_ev": 2.096, "largest_force_left_ev_angstrom": 0.814, "structure_from_learned_potential": {"lattice_angstrom": [[9.567, 5.524, 0.0], [-9.567, 5.524, 0.0], [0.0, 0.0, 49.892]], "sites_fractional": [["Ga", 0.9988, 0.5024, 0.5618], ["Ga", 0.1673, 0.8368, 0.5634], ["Ga", 0.9989, 0.0032, 0.5623], ["Ga", 0.1675, 0.3339, 0.5622], ["Ga", 0.3355, 0.6698, 0.5621], ["Ga", 0.3316, 0.1671, 0.5614], ["Ga", 0.5032, 0.4986, 0.5634], ["Ga", 0.6668, 0.8339, 0.5637], ["Ga", 0.5018, 0.0059, 0.5629], ["Ga", 0.6729, 0.338, 0.5583], ["Ga", 0.8372, 0.6696, 0.5633], ["Ga", 0.8318, 0.1644, 0.5633], ["N", 0.1682, 0.6698, 0.5499], ["N", 0.334, 0.0015, 0.5499], ["N", 0.1652, 0.169, 0.549], ["N", 0.3362, 0.5008, 0.5505], ["N", 0.5007, 0.837, 0.5507], ["N", 0.5008, 0.3324, 0.5493], ["N", 0.6677, 0.6664, 0.5507], ["N", 0.8324, 0.0007, 0.5493], ["N", 0.6689, 0.1666, 0.5485], ["N", 0.8389, 0.5077, 0.548], ["N", 0.0014, 0.8382, 0.5499], ["N", 0.9994, 0.3332, 0.5505], ["Ga", 0.1669, 0.6675, 0.5106], ["Ga", 0.3334, 0.9998, 0.5106], ["Ga", 0.1658, 0.1666, 0.5101], ["Ga", 0.3339, 0.4999, 0.5107], ["Ga", 0.5007, 0.8342, 0.5109], ["Ga", 0.4996, 0.3333, 0.51], ["Ga", 0.6672, 0.6668, 0.511], ["Ga", 0.8333, 0.0002, 0.5105], ["Ga", 0.6672, 0.1656, 0.5099], ["Ga", 0.835, 0.5022, 0.5095], ["Ga", 0.0002, 0.834, 0.5107], ["Ga", 0.9994, 0.3327, 0.5107], ["N", 0.0, 0.5, 0.4975], ["N", 0.1667, 0.8333, 0.4975], ["N", 0.0, 0.0, 0.4975], ["N", 0.1667, 0.3333, 0.4975], ["N", 0.3333, 0.6667, 0.4975], ["N", 0.3333, 0.1667, 0.4975], ["N", 0.5, 0.5, 0.4975], ["N", 0.6667, 0.8333, 0.4975], ["N", 0.5, 0.0, 0.4975], ["N", 0.6667, 0.3333, 0.4975], ["N", 0.8333, 0.6667, 0.4975], ["N", 0.8333, 0.1667, 0.4975], ["Ga", 0.0, 0.5, 0.4583], ["Ga", 0.1667, 0.8333, 0.4583], ["Ga", 0.0, 0.0, 0.4583], ["Ga", 0.1667, 0.3333, 0.4583], ["Ga", 0.3333, 0.6667, 0.4583], ["Ga", 0.3333, 0.1667, 0.4583], ["Ga", 0.5, 0.5, 0.4583], ["Ga", 0.6667, 0.8333, 0.4583], ["Ga", 0.5, 0.0, 0.4583], ["Ga", 0.6667, 0.3333, 0.4583], ["Ga", 0.8333, 0.6667, 0.4583], ["Ga", 0.8333, 0.1667, 0.4583], ["N", 0.1667, 0.6667, 0.4454], ["N", 0.3333, 1.0, 0.4454], ["N", 0.1667, 0.1667, 0.4454], ["N", 0.3333, 0.5, 0.4454], ["N", 0.5, 0.8333, 0.4454], ["N", 0.5, 0.3333, 0.4454], ["N", 0.6667, 0.6667, 0.4454], ["N", 0.8333, 1.0, 0.4454], ["N", 0.6667, 0.1667, 0.4454], ["N", 0.8333, 0.5, 0.4454], ["N", 0.0, 0.8333, 0.4454], ["N", 1.0, 0.3333, 0.4454], ["Ga", 0.1667, 0.6667, 0.4062], ["Ga", 0.3333, 1.0, 0.4062], ["Ga", 0.1667, 0.1667, 0.4062], ["Ga", 0.3333, 0.5, 0.4062], ["Ga", 0.5, 0.8333, 0.4062], ["Ga", 0.5, 0.3333, 0.4062], ["Ga", 0.6667, 0.6667, 0.4062], ["Ga", 0.8333, 1.0, 0.4062], ["Ga", 0.6667, 0.1667, 0.4062], ["Ga", 0.8333, 0.5, 0.4062], ["Ga", 0.0, 0.8333, 0.4062], ["Ga", 1.0, 0.3333, 0.4062], ["N", 0.0, 0.5, 0.3934], ["N", 0.1667, 0.8333, 0.3934], ["N", 0.0, 0.0, 0.3934], ["N", 0.1667, 0.3333, 0.3934], ["N", 0.3333, 0.6667, 0.3934], ["N", 0.3333, 0.1667, 0.3934], ["N", 0.5, 0.5, 0.3934], ["N", 0.6667, 0.8333, 0.3934], ["N", 0.5, 0.0, 0.3934], ["N", 0.6667, 0.3333, 0.3934], ["N", 0.8333, 0.6667, 0.3934], ["N", 0.8333, 0.1667, 0.3934], ["Ga", 0.0, 0.5, 0.3541], ["Ga", 0.1667, 0.8333, 0.3541], ["Ga", 0.0, 0.0, 0.3541], ["Ga", 0.1667, 0.3333, 0.3541], ["Ga", 0.3333, 0.6667, 0.3541], ["Ga", 0.3333, 0.1667, 0.3541], ["Ga", 0.5, 0.5, 0.3541], ["Ga", 0.6667, 0.8333, 0.3541], ["Ga", 0.5, 0.0, 0.3541], ["Ga", 0.6667, 0.3333, 0.3541], ["Ga", 0.8333, 0.6667, 0.3541], ["Ga", 0.8333, 0.1667, 0.3541], ["N", 0.1667, 0.6667, 0.3413], ["N", 0.3333, 1.0, 0.3413], ["N", 0.1667, 0.1667, 0.3413], ["N", 0.3333, 0.5, 0.3413], ["N", 0.5, 0.8333, 0.3413], ["N", 0.5, 0.3333, 0.3413], ["N", 0.6667, 0.6667, 0.3413], ["N", 0.8333, 1.0, 0.3413], ["N", 0.6667, 0.1667, 0.3413], ["N", 0.8333, 0.5, 0.3413], ["N", 0.0, 0.8333, 0.3413], ["N", 1.0, 0.3333, 0.3413], ["H", 0.3333, 1.0, 0.3209], ["H", 0.1667, 0.1667, 0.3209], ["H", 0.3333, 0.5, 0.3209], ["H", 0.5, 0.8333, 0.3209], ["H", 0.6667, 0.6667, 0.3209], ["H", 0.6667, 0.1667, 0.3209], ["H", 0.8333, 0.5, 0.3209], ["H", 0.0, 0.8333, 0.3209], ["H", 1.0, 0.3333, 0.3209], ["Ga", 0.0049, 0.5071, 0.9981], ["Ga", 0.1693, 0.8366, 0.0023], ["Ga", 0.0014, 0.0033, 0.0005], ["Ga", 0.1698, 0.3398, 0.0008], ["Ga", 0.3366, 0.6722, 0.0008], ["Ga", 0.3351, 0.1696, 0.0004], ["Ga", 0.5025, 0.5042, 0.9996], ["Ga", 0.6678, 0.8374, 0.001], ["Ga", 0.5015, 0.0058, 0.9991], ["Ga", 0.672, 0.3398, 0.0002], ["Ga", 0.8347, 0.6701, 0.0021], ["Ga", 0.8364, 0.1727, 0.0014], ["N", 0.1689, 0.6698, 0.0133], ["N", 0.3362, 0.0046, 0.0135], ["N", 0.1683, 0.1718, 0.0126], ["N", 0.3369, 0.504, 0.0134], ["N", 0.5019, 0.8407, 0.013], ["N", 0.5021, 0.337, 0.012], ["N", 0.6678, 0.6701, 0.0134], ["N", 0.8356, 0.0041, 0.0126], ["N", 0.6685, 0.1708, 0.0129], ["N", 0.8385, 0.5034, 0.013], ["N", 0.0014, 0.8377, 0.0138], ["N", 0.0029, 0.3405, 0.0128], ["Ga", 0.1666, 0.6662, 0.0522], ["Ga", 0.3344, 0.0008, 0.0523], ["Ga", 0.167, 0.1675, 0.052], ["Ga", 0.3341, 0.5005, 0.0521], ["Ga", 0.5, 0.8346, 0.052], ["Ga", 0.5004, 0.334, 0.0517], ["Ga", 0.6664, 0.6667, 0.0523], ["Ga", 0.8337, 0.0004, 0.0521], ["Ga", 0.6664, 0.1669, 0.0519], ["Ga", 0.8346, 0.4999, 0.052], ["Ga", 0.0002, 0.834, 0.0526], ["Ga", 0.0007, 0.335, 0.052], ["N", 0.0, 0.5, 0.0649], ["N", 0.1667, 0.8333, 0.0649], ["N", 0.0, 0.0, 0.0649], ["N", 0.1667, 0.3333, 0.0649], ["N", 0.3333, 0.6667, 0.0649], ["N", 0.3333, 0.1667, 0.0649], ["N", 0.5, 0.5, 0.0649], ["N", 0.6667, 0.8333, 0.0649], ["N", 0.5, 0.0, 0.0649], ["N", 0.6667, 0.3333, 0.0649], ["N", 0.8333, 0.6667, 0.0649], ["N", 0.8333, 0.1667, 0.0649], ["Ga", 0.0, 0.5, 0.1041], ["Ga", 0.1667, 0.8333, 0.1041], ["Ga", 0.0, 0.0, 0.1041], ["Ga", 0.1667, 0.3333, 0.1041], ["Ga", 0.3333, 0.6667, 0.1041], ["Ga", 0.3333, 0.1667, 0.1041], ["Ga", 0.5, 0.5, 0.1041], ["Ga", 0.6667, 0.8333, 0.1041], ["Ga", 0.5, 0.0, 0.1041], ["Ga", 0.6667, 0.3333, 0.1041], ["Ga", 0.8333, 0.6667, 0.1041], ["Ga", 0.8333, 0.1667, 0.1041], ["N", 0.1667, 0.6667, 0.1169], ["N", 0.3333, 1.0, 0.1169], ["N", 0.1667, 0.1667, 0.1169], ["N", 0.3333, 0.5, 0.1169], ["N", 0.5, 0.8333, 0.1169], ["N", 0.5, 0.3333, 0.1169], ["N", 0.6667, 0.6667, 0.1169], ["N", 0.8333, 1.0, 0.1169], ["N", 0.6667, 0.1667, 0.1169], ["N", 0.8333, 0.5, 0.1169], ["N", 0.0, 0.8333, 0.1169], ["N", 1.0, 0.3333, 0.1169], ["Ga", 0.1667, 0.6667, 0.1562], ["Ga", 0.3333, 1.0, 0.1562], ["Ga", 0.1667, 0.1667, 0.1562], ["Ga", 0.3333, 0.5, 0.1562], ["Ga", 0.5, 0.8333, 0.1562], ["Ga", 0.5, 0.3333, 0.1562], ["Ga", 0.6667, 0.6667, 0.1562], ["Ga", 0.8333, 1.0, 0.1562], ["Ga", 0.6667, 0.1667, 0.1562], ["Ga", 0.8333, 0.5, 0.1562], ["Ga", 0.0, 0.8333, 0.1562], ["Ga", 1.0, 0.3333, 0.1562], ["N", 0.0, 0.5, 0.169], ["N", 0.1667, 0.8333, 0.169], ["N", 0.0, 0.0, 0.169], ["N", 0.1667, 0.3333, 0.169], ["N", 0.3333, 0.6667, 0.169], ["N", 0.3333, 0.1667, 0.169], ["N", 0.5, 0.5, 0.169], ["N", 0.6667, 0.8333, 0.169], ["N", 0.5, 0.0, 0.169], ["N", 0.6667, 0.3333, 0.169], ["N", 0.8333, 0.6667, 0.169], ["N", 0.8333, 0.1667, 0.169], ["Ga", 0.0, 0.5, 0.2082], ["Ga", 0.1667, 0.8333, 0.2082], ["Ga", 0.0, 0.0, 0.2082], ["Ga", 0.1667, 0.3333, 0.2082], ["Ga", 0.3333, 0.6667, 0.2082], ["Ga", 0.3333, 0.1667, 0.2082], ["Ga", 0.5, 0.5, 0.2082], ["Ga", 0.6667, 0.8333, 0.2082], ["Ga", 0.5, 0.0, 0.2082], ["Ga", 0.6667, 0.3333, 0.2082], ["Ga", 0.8333, 0.6667, 0.2082], ["Ga", 0.8333, 0.1667, 0.2082], ["N", 0.1667, 0.6667, 0.2211], ["N", 0.3333, 1.0, 0.2211], ["N", 0.1667, 0.1667, 0.2211], ["N", 0.3333, 0.5, 0.2211], ["N", 0.5, 0.8333, 0.2211], ["N", 0.5, 0.3333, 0.2211], ["N", 0.6667, 0.6667, 0.2211], ["N", 0.8333, 1.0, 0.2211], ["N", 0.6667, 0.1667, 0.2211], ["N", 0.8333, 0.5, 0.2211], ["N", 0.0, 0.8333, 0.2211], ["N", 1.0, 0.3333, 0.2211], ["H", 0.3333, 1.0, 0.2415], ["H", 0.1667, 0.1667, 0.2415], ["H", 0.3333, 0.5, 0.2415], ["H", 0.5, 0.8333, 0.2415], ["H", 0.6667, 0.6667, 0.2415], ["H", 0.6667, 0.1667, 0.2415], ["H", 0.8333, 0.5, 0.2415], ["H", 0.0, 0.8333, 0.2415], ["H", 1.0, 0.3333, 0.2415], ["N", 0.3295, 0.2898, 0.6486], ["O", 0.0098, 0.7129, 0.8683], ["Nb", 0.1738, 0.5093, 0.6164], ["O", 0.0953, 0.0491, 0.8102], ["Nb", 0.1631, 0.9926, 0.9467], ["O", 0.4525, 0.0966, 0.6766], ["N", 0.1801, 0.4039, 0.8032], ["Nb", 0.0612, 0.0102, 0.7148], ["O", 0.8127, 0.1507, 0.6013], ["O", 0.6927, 0.9288, 0.8681], ["O", 0.8402, 0.6609, 0.9654], ["O", 0.9094, 0.8713, 0.8787], ["O", 0.6806, 0.3493, 0.963], ["O", 0.7329, 0.3548, 0.5934], ["Nb", 0.8206, 0.6461, 0.8841], ["O", 0.1693, 0.9389, 0.6945], ["O", 0.0337, 0.4519, 0.7631], ["N", 0.0824, 0.6301, 0.7121], ["O", 0.6526, 0.6763, 0.8698], ["Nb", 0.0102, 0.7815, 0.6242], ["Nb", 0.0212, 0.5493, 0.6779], ["N", 0.3845, 0.9306, 0.8849], ["N", 0.3413, 0.6593, 0.9632], ["N", 0.3084, 0.0162, 0.7967], ["Nb", 0.7608, 0.7798, 0.6707], ["O", 0.7995, 0.8229, 0.8282], ["Nb", 0.7564, 0.8717, 0.899], ["O", 0.0197, 0.0045, 0.9631], ["O", 0.3266, 0.6505, 0.5997], ["Nb", 0.8947, 0.1689, 0.6784], ["O", 0.8988, 0.8517, 0.6984], ["O", 0.557, 0.8164, 0.9128], ["O", 0.0087, 0.7891, 0.8153], ["N", 0.7049, 0.1646, 0.9144], ["Nb", 0.6484, 0.2449, 0.6791], ["O", 0.1941, 0.6971, 0.9007], ["Nb", 0.7743, 0.0869, 0.8371], ["O", 0.8203, 0.5441, 0.7438], ["O", 0.1128, 0.7522, 0.7677], ["Nb", 0.6062, 0.754, 0.8405], ["N", 0.6037, 0.3079, 0.6414], ["O", 0.2254, 0.1814, 0.6998], ["N", 0.0919, 0.9943, 0.7506], ["Nb", 0.9845, 0.9452, 0.8398], ["O", 0.4174, 0.7061, 0.8585], ["Nb", 0.9316, 0.6202, 0.9398], ["O", 0.9547, 0.108, 0.7075], ["O", 0.1621, 0.0131, 0.6428], ["Nb", 0.183, 0.1809, 0.624], ["O", 0.5077, 0.5276, 0.9626], ["Nb", 0.3823, 0.7503, 0.8917], ["O", 0.5667, 0.3185, 0.7074], ["Nb", 0.3396, 0.4092, 0.818], ["O", 0.5119, 0.471, 0.5999], ["O", 0.5022, 0.5986, 0.8188], ["O", 0.1694, 0.5405, 0.6522], ["Nb", 0.0113, 0.5934, 0.7471], ["O", 0.7729, 0.5354, 0.8512], ["O", 0.2135, 0.0252, 0.9094], ["Nb", 0.5219, 0.4224, 0.635], ["O", 0.1624, 0.8441, 0.6], ["O", 0.8473, 0.1876, 0.9645], ["Nb", 0.7151, 0.4993, 0.7113], ["O", 0.6304, 0.9272, 0.8209], ["O", 0.5028, 0.0394, 0.9625], ["O", 0.1726, 0.9764, 0.8551], ["N", 0.8093, 0.4529, 0.6846], ["O", 0.9989, 0.0307, 0.5999], ["Nb", 0.9333, 0.603, 0.8287], ["O", 0.2947, 0.1752, 0.5973], ["Nb", 0.8756, 0.1966, 0.9282], ["O", 0.8807, 0.5037, 0.7977], ["O", 0.723, 0.184, 0.8592], ["O", 0.9951, 0.3549, 0.6836], ["O", 0.643, 0.8241, 0.9644], ["O", 0.7365, 0.9346, 0.663], ["O", 0.87, 0.2249, 0.8093], ["O", 0.0337, 0.7909, 0.9198], ["Nb", 0.2829, 0.0963, 0.6743], ["O", 0.3375, 0.5775, 0.9157], ["Nb", 0.6735, 0.2065, 0.6158], ["O", 0.7528, 0.191, 0.6503], ["Nb", 0.8269, 0.9765, 0.6226], ["N", 0.4974, 0.2127, 0.9085], ["O", 0.9448, 0.0896, 0.8475], ["Nb", 0.1789, 0.8688, 0.8878], ["N", 0.8761, 0.8364, 0.641], ["O", 0.5216, 0.0586, 0.5994], ["O", 0.9991, 0.1565, 0.6476], ["O", 0.8726, 0.6687, 0.5994], ["Nb", 0.3226, 0.1349, 0.827], ["Nb", 0.5011, 0.6743, 0.9458], ["O", 0.3892, 0.2953, 0.8002], ["O", 0.1663, 0.8483, 0.9652], ["Nb", 0.5872, 0.1958, 0.9398], ["Nb", 0.5406, 0.1306, 0.8803], ["O", 0.3144, 0.1448, 0.9631], ["O", 0.171, 0.3414, 0.6021], ["N", 0.4716, 0.1675, 0.8482], ["N", 0.8179, 0.5221, 0.91], ["O", 0.6177, 0.5924, 0.6531], ["O", 0.1674, 0.3658, 0.9636], ["N", 0.6947, 0.8572, 0.6007], ["O", 0.7282, 0.1596, 0.6985], ["N", 0.0305, 0.5356, 0.9589], ["Nb", 0.1734, 0.5024, 0.9421], ["Nb", 0.1309, 0.9256, 0.7834], ["O", 0.0336, 0.3613, 0.9164], ["O", 0.0257, 0.5024, 0.5991], ["O", 0.0554, 0.5299, 0.8329], ["O", 0.8819, 0.0351, 0.9177], ["O", 0.2855, 0.2882, 0.8461], ["Nb", 0.0161, 0.4072, 0.8013], ["O", 0.7387, 0.715, 0.9163], ["O", 0.6691, 0.6303, 0.7027], ["N", 0.0225, 0.6766, 0.6521]]}, "structure_after_r2scan": {"lattice_angstrom": [[9.567, 5.524, 0.0], [-9.567, 5.524, 0.0], [0.0, 0.0, 49.892]], "sites_fractional": [["Ga", 0.9977, 0.4987, 0.5618], ["Ga", 0.1662, 0.8331, 0.5633], ["Ga", 0.9976, 0.999, 0.5624], ["Ga", 0.166, 0.33, 0.5623], ["Ga", 0.3338, 0.666, 0.5623], ["Ga", 0.33, 0.164, 0.5616], ["Ga", 0.5017, 0.4942, 0.5635], ["Ga", 0.665, 0.8301, 0.5637], ["Ga", 0.5002, 0.0023, 0.5626], ["Ga", 0.6716, 0.334, 0.5588], ["Ga", 0.8364, 0.6663, 0.5633], ["Ga", 0.8307, 0.1607, 0.5632], ["N", 0.167, 0.6662, 0.5498], ["N", 0.3326, 0.9987, 0.5498], ["N", 0.1636, 0.1656, 0.549], ["N", 0.3351, 0.4973, 0.5505], ["N", 0.4991, 0.8334, 0.5506], ["N", 0.4997, 0.3287, 0.5492], ["N", 0.6663, 0.6627, 0.5507], ["N", 0.8314, 0.9969, 0.5493], ["N", 0.6679, 0.1634, 0.5484], ["N", 0.8373, 0.5037, 0.5482], ["N", 0.0007, 0.8348, 0.5498], ["N", 0.9984, 0.3299, 0.5503], ["Ga", 0.1668, 0.6671, 0.5107], ["Ga", 0.3332, 0.9996, 0.5106], ["Ga", 0.1656, 0.1664, 0.5102], ["Ga", 0.3338, 0.4995, 0.5108], ["Ga", 0.5003, 0.8338, 0.5109], ["Ga", 0.4995, 0.3329, 0.5102], ["Ga", 0.667, 0.6663, 0.5112], ["Ga", 0.8332, 0.9998, 0.5106], ["Ga", 0.6671, 0.1654, 0.5099], ["Ga", 0.8348, 0.5017, 0.5097], ["Ga", 0.0001, 0.8337, 0.5108], ["Ga", 0.9993, 0.3323, 0.5108], ["N", 0.0, 0.5, 0.4975], ["N", 0.1667, 0.8333, 0.4975], ["N", 0.0, 0.0, 0.4975], ["N", 0.1667, 0.3333, 0.4975], ["N", 0.3333, 0.6667, 0.4975], ["N", 0.3333, 0.1667, 0.4975], ["N", 0.5, 0.5, 0.4975], ["N", 0.6667, 0.8333, 0.4975], ["N", 0.5, 0.0, 0.4975], ["N", 0.6667, 0.3333, 0.4975], ["N", 0.8333, 0.6667, 0.4975], ["N", 0.8333, 0.1667, 0.4975], ["Ga", 0.0, 0.5, 0.4583], ["Ga", 0.1667, 0.8333, 0.4583], ["Ga", 0.0, 0.0, 0.4583], ["Ga", 0.1667, 0.3333, 0.4583], ["Ga", 0.3333, 0.6667, 0.4583], ["Ga", 0.3333, 0.1667, 0.4583], ["Ga", 0.5, 0.5, 0.4583], ["Ga", 0.6667, 0.8333, 0.4583], ["Ga", 0.5, 0.0, 0.4583], ["Ga", 0.6667, 0.3333, 0.4583], ["Ga", 0.8333, 0.6667, 0.4583], ["Ga", 0.8333, 0.1667, 0.4583], ["N", 0.1667, 0.6667, 0.4454], ["N", 0.3333, 1.0, 0.4454], ["N", 0.1667, 0.1667, 0.4454], ["N", 0.3333, 0.5, 0.4454], ["N", 0.5, 0.8333, 0.4454], ["N", 0.5, 0.3333, 0.4454], ["N", 0.6667, 0.6667, 0.4454], ["N", 0.8333, 1.0, 0.4454], ["N", 0.6667, 0.1667, 0.4454], ["N", 0.8333, 0.5, 0.4454], ["N", 0.0, 0.8333, 0.4454], ["N", 1.0, 0.3333, 0.4454], ["Ga", 0.1667, 0.6667, 0.4062], ["Ga", 0.3333, 1.0, 0.4062], ["Ga", 0.1667, 0.1667, 0.4062], ["Ga", 0.3333, 0.5, 0.4062], ["Ga", 0.5, 0.8333, 0.4062], ["Ga", 0.5, 0.3333, 0.4062], ["Ga", 0.6667, 0.6667, 0.4062], ["Ga", 0.8333, 1.0, 0.4062], ["Ga", 0.6667, 0.1667, 0.4062], ["Ga", 0.8333, 0.5, 0.4062], ["Ga", 0.0, 0.8333, 0.4062], ["Ga", 1.0, 0.3333, 0.4062], ["N", 0.0, 0.5, 0.3934], ["N", 0.1667, 0.8333, 0.3934], ["N", 0.0, 0.0, 0.3934], ["N", 0.1667, 0.3333, 0.3934], ["N", 0.3333, 0.6667, 0.3934], ["N", 0.3333, 0.1667, 0.3934], ["N", 0.5, 0.5, 0.3934], ["N", 0.6667, 0.8333, 0.3934], ["N", 0.5, 0.0, 0.3934], ["N", 0.6667, 0.3333, 0.3934], ["N", 0.8333, 0.6667, 0.3934], ["N", 0.8333, 0.1667, 0.3934], ["Ga", 0.0, 0.5, 0.3541], ["Ga", 0.1667, 0.8333, 0.3541], ["Ga", 0.0, 0.0, 0.3541], ["Ga", 0.1667, 0.3333, 0.3541], ["Ga", 0.3333, 0.6667, 0.3541], ["Ga", 0.3333, 0.1667, 0.3541], ["Ga", 0.5, 0.5, 0.3541], ["Ga", 0.6667, 0.8333, 0.3541], ["Ga", 0.5, 0.0, 0.3541], ["Ga", 0.6667, 0.3333, 0.3541], ["Ga", 0.8333, 0.6667, 0.3541], ["Ga", 0.8333, 0.1667, 0.3541], ["N", 0.1667, 0.6667, 0.3413], ["N", 0.3333, 1.0, 0.3413], ["N", 0.1667, 0.1667, 0.3413], ["N", 0.3333, 0.5, 0.3413], ["N", 0.5, 0.8333, 0.3413], ["N", 0.5, 0.3333, 0.3413], ["N", 0.6667, 0.6667, 0.3413], ["N", 0.8333, 1.0, 0.3413], ["N", 0.6667, 0.1667, 0.3413], ["N", 0.8333, 0.5, 0.3413], ["N", 0.0, 0.8333, 0.3413], ["N", 1.0, 0.3333, 0.3413], ["H", 0.3333, 1.0, 0.3209], ["H", 0.1667, 0.1667, 0.3209], ["H", 0.3333, 0.5, 0.3209], ["H", 0.5, 0.8333, 0.3209], ["H", 0.6667, 0.6667, 0.3209], ["H", 0.6667, 0.1667, 0.3209], ["H", 0.8333, 0.5, 0.3209], ["H", 0.0, 0.8333, 0.3209], ["H", 1.0, 0.3333, 0.3209], ["Ga", 0.0046, 0.5071, 0.998], ["Ga", 0.1702, 0.8376, 0.0018], ["Ga", 0.0023, 0.0037, 0.0], ["Ga", 0.1702, 0.3406, 0.0007], ["Ga", 0.3363, 0.6722, 0.0], ["Ga", 0.3364, 0.1721, 0.0003], ["Ga", 0.5026, 0.5043, 0.9999], ["Ga", 0.6664, 0.8367, 0.0002], ["Ga", 0.5045, 0.0114, 0.9982], ["Ga", 0.6753, 0.3428, 0.999], ["Ga", 0.8352, 0.6718, 0.0023], ["Ga", 0.837, 0.1719, 0.0004], ["N", 0.1692, 0.6705, 0.0129], ["N", 0.3376, 0.0063, 0.013], ["N", 0.1688, 0.1726, 0.0126], ["N", 0.337, 0.5047, 0.0134], ["N", 0.5017, 0.8431, 0.0123], ["N", 0.5049, 0.3379, 0.0118], ["N", 0.6675, 0.6709, 0.0134], ["N", 0.8355, 0.003, 0.0122], ["N", 0.6717, 0.1742, 0.0125], ["N", 0.8396, 0.5054, 0.0132], ["N", 0.0034, 0.8391, 0.0136], ["N", 0.0025, 0.34, 0.0125], ["Ga", 0.1666, 0.6664, 0.0519], ["Ga", 0.3347, 0.001, 0.052], ["Ga", 0.167, 0.1676, 0.0519], ["Ga", 0.3339, 0.5006, 0.0521], ["Ga", 0.4999, 0.835, 0.0515], ["Ga", 0.5011, 0.3342, 0.0515], ["Ga", 0.6663, 0.6671, 0.0523], ["Ga", 0.8335, 0.0002, 0.0518], ["Ga", 0.6668, 0.1675, 0.0516], ["Ga", 0.8345, 0.5, 0.052], ["Ga", 0.0006, 0.8343, 0.0524], ["Ga", 0.0003, 0.3348, 0.0517], ["N", 0.0, 0.5, 0.0649], ["N", 0.1667, 0.8333, 0.0649], ["N", 0.0, 0.0, 0.0649], ["N", 0.1667, 0.3333, 0.0649], ["N", 0.3333, 0.6667, 0.0649], ["N", 0.3333, 0.1667, 0.0649], ["N", 0.5, 0.5, 0.0649], ["N", 0.6667, 0.8333, 0.0649], ["N", 0.5, 0.0, 0.0649], ["N", 0.6667, 0.3333, 0.0649], ["N", 0.8333, 0.6667, 0.0649], ["N", 0.8333, 0.1667, 0.0649], ["Ga", 0.0, 0.5, 0.1041], ["Ga", 0.1667, 0.8333, 0.1041], ["Ga", 0.0, 0.0, 0.1041], ["Ga", 0.1667, 0.3333, 0.1041], ["Ga", 0.3333, 0.6667, 0.1041], ["Ga", 0.3333, 0.1667, 0.1041], ["Ga", 0.5, 0.5, 0.1041], ["Ga", 0.6667, 0.8333, 0.1041], ["Ga", 0.5, 0.0, 0.1041], ["Ga", 0.6667, 0.3333, 0.1041], ["Ga", 0.8333, 0.6667, 0.1041], ["Ga", 0.8333, 0.1667, 0.1041], ["N", 0.1667, 0.6667, 0.1169], ["N", 0.3333, 1.0, 0.1169], ["N", 0.1667, 0.1667, 0.1169], ["N", 0.3333, 0.5, 0.1169], ["N", 0.5, 0.8333, 0.1169], ["N", 0.5, 0.3333, 0.1169], ["N", 0.6667, 0.6667, 0.1169], ["N", 0.8333, 1.0, 0.1169], ["N", 0.6667, 0.1667, 0.1169], ["N", 0.8333, 0.5, 0.1169], ["N", 0.0, 0.8333, 0.1169], ["N", 1.0, 0.3333, 0.1169], ["Ga", 0.1667, 0.6667, 0.1562], ["Ga", 0.3333, 1.0, 0.1562], ["Ga", 0.1667, 0.1667, 0.1562], ["Ga", 0.3333, 0.5, 0.1562], ["Ga", 0.5, 0.8333, 0.1562], ["Ga", 0.5, 0.3333, 0.1562], ["Ga", 0.6667, 0.6667, 0.1562], ["Ga", 0.8333, 1.0, 0.1562], ["Ga", 0.6667, 0.1667, 0.1562], ["Ga", 0.8333, 0.5, 0.1562], ["Ga", 0.0, 0.8333, 0.1562], ["Ga", 1.0, 0.3333, 0.1562], ["N", 0.0, 0.5, 0.169], ["N", 0.1667, 0.8333, 0.169], ["N", 0.0, 0.0, 0.169], ["N", 0.1667, 0.3333, 0.169], ["N", 0.3333, 0.6667, 0.169], ["N", 0.3333, 0.1667, 0.169], ["N", 0.5, 0.5, 0.169], ["N", 0.6667, 0.8333, 0.169], ["N", 0.5, 0.0, 0.169], ["N", 0.6667, 0.3333, 0.169], ["N", 0.8333, 0.6667, 0.169], ["N", 0.8333, 0.1667, 0.169], ["Ga", 0.0, 0.5, 0.2082], ["Ga", 0.1667, 0.8333, 0.2082], ["Ga", 0.0, 0.0, 0.2082], ["Ga", 0.1667, 0.3333, 0.2082], ["Ga", 0.3333, 0.6667, 0.2082], ["Ga", 0.3333, 0.1667, 0.2082], ["Ga", 0.5, 0.5, 0.2082], ["Ga", 0.6667, 0.8333, 0.2082], ["Ga", 0.5, 0.0, 0.2082], ["Ga", 0.6667, 0.3333, 0.2082], ["Ga", 0.8333, 0.6667, 0.2082], ["Ga", 0.8333, 0.1667, 0.2082], ["N", 0.1667, 0.6667, 0.2211], ["N", 0.3333, 1.0, 0.2211], ["N", 0.1667, 0.1667, 0.2211], ["N", 0.3333, 0.5, 0.2211], ["N", 0.5, 0.8333, 0.2211], ["N", 0.5, 0.3333, 0.2211], ["N", 0.6667, 0.6667, 0.2211], ["N", 0.8333, 1.0, 0.2211], ["N", 0.6667, 0.1667, 0.2211], ["N", 0.8333, 0.5, 0.2211], ["N", 0.0, 0.8333, 0.2211], ["N", 1.0, 0.3333, 0.2211], ["H", 0.3333, 1.0, 0.2415], ["H", 0.1667, 0.1667, 0.2415], ["H", 0.3333, 0.5, 0.2415], ["H", 0.5, 0.8333, 0.2415], ["H", 0.6667, 0.6667, 0.2415], ["H", 0.6667, 0.1667, 0.2415], ["H", 0.8333, 0.5, 0.2415], ["H", 0.0, 0.8333, 0.2415], ["H", 1.0, 0.3333, 0.2415], ["N", 0.3212, 0.2718, 0.649], ["O", 0.9971, 0.6703, 0.8671], ["Nb", 0.1705, 0.4998, 0.6162], ["O", 0.077, 0.0008, 0.8084], ["Nb", 0.1736, 0.0023, 0.9471], ["O", 0.4443, 0.0782, 0.6769], ["N", 0.1451, 0.3508, 0.7997], ["Nb", 0.0528, 0.9766, 0.714], ["O", 0.8111, 0.1413, 0.6008], ["O", 0.6722, 0.8769, 0.8662], ["O", 0.8363, 0.6664, 0.9658], ["O", 0.8951, 0.8316, 0.8776], ["O", 0.7054, 0.3737, 0.9619], ["O", 0.7286, 0.3448, 0.5937], ["Nb", 0.804, 0.6018, 0.8856], ["O", 0.156, 0.9142, 0.6914], ["O", 0.9975, 0.4038, 0.7602], ["N", 0.0787, 0.6091, 0.7112], ["O", 0.6373, 0.6269, 0.87], ["Nb", 0.0104, 0.7738, 0.6243], ["Nb", 0.0156, 0.5317, 0.677], ["N", 0.3652, 0.8969, 0.8826], ["N", 0.3334, 0.6544, 0.9623], ["N", 0.2959, 0.9743, 0.7978], ["Nb", 0.7496, 0.7594, 0.6702], ["O", 0.7792, 0.7613, 0.8276], ["Nb", 0.7494, 0.8393, 0.8974], ["O", 0.022, 0.0028, 0.9627], ["O", 0.3232, 0.6425, 0.5996], ["Nb", 0.8893, 0.1509, 0.6787], ["O", 0.8857, 0.8221, 0.6986], ["O", 0.5494, 0.7959, 0.9118], ["O", 0.9946, 0.7453, 0.8145], ["N", 0.7064, 0.1568, 0.9129], ["Nb", 0.6413, 0.2254, 0.6787], ["O", 0.1859, 0.6687, 0.9025], ["Nb", 0.7458, 0.0334, 0.8343], ["O", 0.8167, 0.533, 0.7432], ["O", 0.1075, 0.7068, 0.769], ["Nb", 0.5886, 0.7, 0.8404], ["N", 0.5956, 0.2896, 0.6414], ["O", 0.2195, 0.1567, 0.701], ["N", 0.0827, 0.9458, 0.7494], ["Nb", 0.9661, 0.8944, 0.838], ["O", 0.4035, 0.6668, 0.859], ["Nb", 0.8834, 0.5712, 0.9419], ["O", 0.9513, 0.0821, 0.7059], ["O", 0.1537, 0.9978, 0.642], ["Nb", 0.1726, 0.1651, 0.624], ["O", 0.4998, 0.5175, 0.963], ["Nb", 0.377, 0.7274, 0.8909], ["O", 0.5645, 0.2976, 0.708], ["Nb", 0.3041, 0.359, 0.8161], ["O", 0.5038, 0.4543, 0.5995], ["O", 0.4698, 0.5435, 0.8198], ["O", 0.1621, 0.5208, 0.6524], ["Nb", 0.0007, 0.5623, 0.7456], ["O", 0.7604, 0.491, 0.8522], ["O", 0.1806, 0.9745, 0.9097], ["Nb", 0.5136, 0.4042, 0.6346], ["O", 0.1614, 0.8344, 0.5998], ["O", 0.8444, 0.1719, 0.9634], ["Nb", 0.7105, 0.4798, 0.7106], ["O", 0.6109, 0.8681, 0.8186], ["O", 0.5197, 0.0674, 0.9624], ["O", 0.1523, 0.9355, 0.8545], ["N", 0.8022, 0.4337, 0.6834], ["O", 0.9931, 0.0151, 0.5999], ["Nb", 0.9112, 0.5556, 0.8279], ["O", 0.287, 0.1646, 0.5972], ["Nb", 0.8712, 0.1734, 0.9271], ["O", 0.8503, 0.4578, 0.797], ["O", 0.6858, 0.1207, 0.8574], ["O", 0.9889, 0.3369, 0.6838], ["O", 0.634, 0.8143, 0.9639], ["O", 0.7269, 0.9161, 0.6623], ["O", 0.835, 0.1738, 0.807], ["O", 0.9882, 0.7237, 0.9169], ["Nb", 0.2776, 0.0829, 0.6739], ["O", 0.3309, 0.5575, 0.9162], ["Nb", 0.6711, 0.194, 0.6156], ["O", 0.7477, 0.1737, 0.6498], ["Nb", 0.8186, 0.9614, 0.623], ["N", 0.4786, 0.1822, 0.9091], ["O", 0.9158, 0.0343, 0.8435], ["Nb", 0.1503, 0.8188, 0.888], ["N", 0.8694, 0.8206, 0.6411], ["O", 0.5187, 0.0468, 0.5992], ["O", 0.9931, 0.1415, 0.6467], ["O", 0.8724, 0.6642, 0.5991], ["Nb", 0.3, 0.0934, 0.8265], ["Nb", 0.4928, 0.6621, 0.9455], ["O", 0.3611, 0.2494, 0.7991], ["O", 0.1776, 0.8596, 0.9646], ["Nb", 0.6031, 0.2107, 0.9364], ["Nb", 0.5176, 0.0973, 0.879], ["O", 0.3184, 0.1593, 0.9629], ["O", 0.1654, 0.3317, 0.6017], ["N", 0.4531, 0.1468, 0.849], ["N", 0.7714, 0.4645, 0.9104], ["O", 0.6065, 0.5766, 0.6513], ["O", 0.1639, 0.365, 0.9637], ["N", 0.6886, 0.8469, 0.6006], ["O", 0.7224, 0.1386, 0.6978], ["N", 0.0184, 0.5273, 0.9587], ["Nb", 0.1655, 0.4959, 0.9411], ["Nb", 0.1204, 0.8805, 0.7828], ["O", 0.0269, 0.3431, 0.917], ["O", 0.0237, 0.4941, 0.5988], ["O", 0.0267, 0.4751, 0.8307], ["O", 0.8705, 0.0106, 0.9146], ["O", 0.2447, 0.237, 0.844], ["Nb", 0.982, 0.3561, 0.7983], ["O", 0.7194, 0.685, 0.9168], ["O", 0.6557, 0.6018, 0.7003], ["N", 0.0185, 0.6613, 0.6512]]}, "definitions": "The barrier for holes is the channel's valence edge less the insulator's, and that for electrons is the insulator's conduction edge less the channel's. By our own rule, the glass's valence edge passes over one filled level for every 20 anions, which in oxides usually puts it 0.2 to 0.7 eV under the highest, and with nitrogen can put it further. Its conduction edge passes over up to as many empty levels that are spread over fewer than ten atoms.", "run_times": ["r²SCAN and HSE06 on the channel's crystal (4 atoms): 11 s on 16 vCPUs (Intel Xeon).", "melt, quench and vibrations of the glass with PET-MAD, 6 runs (101 atoms): 862 to 1,415 s each on 4 vCPUs (AMD EPYC, Intel Xeon).", "r²SCAN relaxation of the glass in the DFT code, 6 runs (101 atoms): 266 to 658 s each on 16 vCPUs (AMD EPYC).", "levels of the glass in the DFT code, once with HSE06 and twice with dielectric-dependent PBE0, 6 runs (101 atoms): 251 to 495 s each on 16 vCPUs (AMD EPYC, Intel Xeon).", "melt and quench of the insulator on the channel with PET-MAD, 10 runs (284 atoms): 994 to 1,661 s each on 16 vCPUs (AMD EPYC, Intel Xeon).", "r²SCAN relaxation of the stack in the DFT code, 10 runs (374 atoms): 409 to 1,223 s each on 16 vCPUs (AMD EPYC, Intel Xeon)."]}